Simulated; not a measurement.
{"formula": "Na4Au2AsP", "space_group": "Amm2", "property": "band gap", "method": {"name": "HSE06, without phonons or spin–orbit coupling, but for the values that name the coupling", "program": "dft", "known_error": "In our tests on 27 semiconductors to which it gave under 1 eV, HSE06 missed the measured gap by 0.2 eV on average."}, "notes": ["The change that spin–orbit coupling makes to the gap is from HSE06 made self-consistent with it.", "In our tests on 16 gaps under 4 eV, HSE06 with the coupling was 0.2 eV narrower than measured on average, and it can be 1 eV narrower in an ionic crystal.", "Coordinates of k are in the reciprocal axes of the conventional cell."], "structure": {"cell": {"a": 5.741, "b": 8.718, "c": 6.989}, "sites": [["Na", "4d", 0, 0.1789, 0], ["Na", "4e", 0.5, 0.1787, 0.3002], ["Au", "4c", 0.25, 0, 0.6603], ["As", "2a", 0, 0, 0.3642], ["P", "2b", 0.5, 0, 0.9346]], "relaxed_in": "r²SCAN", "starting_structure": "a calculated one from the Open Quantum Materials Database"}, "values": {"band_gap_eV": 0.78, "gap_type": "indirect, but nearly direct", "valence_top_at": "zone-boundary point k = (0, 1, 0)", "conduction_bottom_at": "Γ", "least_direct_gap_eV": 0.81, "least_direct_gap_at": "zone-boundary point k = (0, 1, 0)", "band_gap_with_spin_orbit_eV": 0.68, "gap_type_with_spin_orbit": "indirect", "least_direct_gap_with_spin_orbit_eV": 0.72}, "ground_state": {"method": "r²SCAN", "program": "dft", "energy_above_hull_meV_per_atom": 0, "band_gap_eV": 0.55, "band_gap_with_spin_orbit_eV": 0.43, "magnetic_order": "none"}, "run_times": {"this_property": ["HSE06 single point with band energies, 2 runs (8 atoms): 7 s (3×3×3 k-mesh, bands at 1 k-point) and 14 s (105 k-points, bands at 4 k-points) on 16 vCPUs (AMD EPYC).", "HSE06+SOC single point with band energies (8 atoms, 3×3×3 k-mesh, bands at 1 k-point): 40 s on 16 vCPUs (AMD EPYC).", "Together these used 16 vCPU-minutes."]}}